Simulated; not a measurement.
{"formula": "YTa3O9", "space_group": "P1", "property": "band gap", "method": {"name": "HSE06, without phonons or spin–orbit coupling, but for the values that name the coupling", "program": "dft"}, "notes": ["The change that spin–orbit coupling makes to the gap is from HSE06 made self-consistent with it.", "Coordinates of k are in the reciprocal axes of the conventional cell."], "caution": "The crystal's structure or ground state is in some doubt; see the notes after the results.", "values": {"band_gap_eV": 4.54, "gap_type": "direct", "valence_top_at": "Γ", "conduction_bottom_at": "Γ", "least_direct_gap_eV": 4.54, "band_gap_with_spin_orbit_eV": 4.47, "least_direct_gap_with_spin_orbit_eV": 4.47}, "structure": {"cell": {"a": 5.415, "b": 8.756, "c": 8.772, "alpha": 66.19, "beta": 72.02, "gamma": 71.57}, "sites": [["Y", "1a", 0, 0, 0], ["Y", "1a", 0.3421, 0.3256, 1.0008], ["Ta", "1a", 0.1089, 0.5557, 0.2487], ["Ta", "1a", 0.2785, 0.724, 0.7469], ["Ta", "1a", 0.4322, 0.8736, 0.2598], ["Ta", "1a", 0.5997, 0.0456, 0.7484], ["Ta", "1a", 0.7727, 0.2153, 0.2638], ["Ta", "1a", 0.9429, 0.3948, 0.7307], ["O", "1a", 0.1332, 0.5353, 0.7431], ["O", "1a", 0.0673, 0.0091, 0.2598], ["O", "1a", 0.1786, 0.6123, 0.9994], ["O", "1a", 0.238, 0.189, 0.739], ["O", "1a", 0.3239, 0.6844, 0.2572], ["O", "1a", 0.3759, 0.8032, 0.5004], ["O", "1a", 0.4893, 0.8535, 0.7583], ["O", "1a", 0.4542, 0.3811, 0.2174], ["O", "1a", 0.4352, 0.9721, 1.0018], ["O", "1a", 0.5906, 0.522, 0.7896], ["O", "1a", 0.5868, 0.0818, 0.1895], ["O", "1a", 0.6915, 0.1351, 0.5046], ["O", "1a", 0.7127, 0.206, 0.8135], ["O", "1a", 0.8184, 0.7601, 0.2082], ["O", "1a", 0.9471, 0.2728, 0.9987], ["O", "1a", 0.9603, 0.9005, 0.7839], ["O", "1a", 0.9826, 0.361, 0.2417], ["O", "1a", 0.9738, 0.469, 0.4933]], "relaxed_in": "r²SCAN", "starting_structure": "a calculated one from the Materials Project"}, "ground_state": {"method": "r²SCAN", "program": "dft", "energy_above_hull_meV_per_atom": 46, "band_gap_eV": 3.49, "band_gap_with_spin_orbit_eV": 3.43, "magnetic_order": "none"}, "notes_on_the_results": {"notes": ["The valence bands are as high at the zone-boundary point k = (0.5, 0.5, 0), to within 0.01 eV.", "The remaining notes are on the crystal's structure and ground state.", "The crystal's relaxation moved far from the starting structure.", "Another structure of this formula, one from the Materials Project in space group P2_1/m, lies 45 meV per atom below the crystal."], "on_the_method": {"known_error": "In our tests on 35 oxides of early transition metals to which it gave over 4 eV, HSE06's gap was always wider than the measured one, mostly an edge of absorption, by 1.0 eV on average."}}, "run_times": {"this_property": ["HSE06 single point with band energies, 2 runs (26 atoms): 26 s (12 k-points, bands at 2 k-points) and 46 s (18 k-points, bands at 8 k-points) on 16 vCPUs (AMD EPYC).", "HSE06+SOC single point with band energies (26 atoms, 12 k-points, bands at 2 k-points): 2.2 min on 32 vCPUs (AMD EPYC).", "Together these used 89 vCPU-minutes."]}}